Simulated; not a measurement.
{"formula": "Sc2HfFe", "space_group": "Pnma", "property": "plasma frequency and Fermi velocity", "method": {"name": "r²SCAN", "program": "The DFT code and BoltzTraP2 26.3.1", "known_error": "In our tests on 28 metals, its plasma frequencies missed the measured ones by 13% in the median and were mostly too high, most of all in the magnets Fe and FeSn, at 1.7 and 2.6 times the measured."}, "notes": ["BoltzTraP2 interpolated the bands from 125 irreducible k-points. The sums over the Fermi surface are at 300 K, without spin–orbit coupling. The plasma frequency is Drude's, unscreened. All electrons are taken to have one mean free path λ, which isn't calculated. Correlations that make electrons heavier are left out.", "These are the figures of the magnetic order that is given, and can change much with that order.", "The remaining notes are on the crystal's structure and ground state.", "r²SCAN puts the magnetic metals Cr, Fe and Co too low in energy beside many of their compounds, so one that has been made can seem unstable, most of all where that element is among its competing phases.", "r²SCAN can give a metal moments that are too large, or that the real one lacks, and can choose the wrong order."], "structure": {"cell": {"a": 6.534, "b": 8.432, "c": 5.866}, "sites": [["Sc", "8d", 0.1813, 0.0589, 0.176], ["Hf", "4c", 0.0408, 0.25, 0.6151], ["Fe", "4c", 0.3924, 0.25, 0.4764]], "relaxed_in": "r²SCAN", "starting_structure": "a guess, made by putting other elements into a known structure and scaling its cell"}, "values": {"plasma_frequency_eV": 1.58, "rms_fermi_velocity_1e5_m_per_s": 1.67, "resistivity_times_mean_free_path_1e-16_ohm_m2": 36.2, "lowest_plasma_frequency_eV": 1.45, "highest_plasma_frequency_eV": 1.65, "resistivity_times_mean_free_path_along_best_axis_1e-16_ohm_m2": 31.5, "resistivity_times_mean_free_path_along_worst_axis_1e-16_ohm_m2": 44.5}, "ground_state": {"method": "r²SCAN", "program": "dft", "energy_above_hull_meV_per_atom": 162, "magnetic_order": "antiferromagnetic"}, "notes_on_the_results": {"notes": ["The plasma frequency is 1.65 eV along b, 1.62 along c and 1.45 along a, with a root mean square of 1.58. On their own k-mesh, these sums have 0.69 states per eV and atom at the Fermi level.", "The resistivity times λ is 31.5 × 10⁻¹⁶ Ω m² along c, 34.9 along b and 44.5 along a, with a harmonic mean of 36.2."]}, "run_times": {"this_property": ["r²SCAN single point with band energies, 3 runs (16 atoms, 280 k-points, spin-polarised): from 88 s (bands at 54 k-points) to 4.5 min (bands at 320 k-points) on 16 vCPUs (Intel Xeon), summing to 8.8 min.", "BoltzTraP2, band interpolation and Boltzmann transport, 2 runs (16 atoms, 20 bands): 3 s (54 irreducible k-points) and 4 s (125 irreducible k-points) on 4 vCPUs (AMD EPYC).", "Together these used 2.4 vCPU-hours."]}}